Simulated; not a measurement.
{"formula": "C10H14MnN8O2", "space_group": "P-1", "property": "relaxed structure and formation energy", "method": {"name": "r²SCAN+rVV10", "program": "dft", "known_error": "On molecular and organic crystals with hydrogen in our tests, none with a Hubbard U, it put 14 formation energies 0.1 eV per atom below their measured enthalpies, and made volumes 5% too small, on average. Its competing phases and elements may have used one too. Put on one zero, their energies agreed within 0.13 meV per atom in nine of ten, but about one magnetic run in fifty ended in another state."}, "notes": ["The hull is built from a list of measured and predicted phases of these elements, in the same method. Most of those were relaxed by a learned potential and then loosely by DFT, which in a few left the potential's cell as it was.", "In our tests the cohesive energies of 22 transition metals missed by 0.4 eV per atom on average, and a compound carries its elements' errors in proportion.", "The formation energy leaves out zero-point energy, which matters with so much hydrogen.", "An organic compound can lie far above the hull and still keep, since its bonds change only over high barriers.", "The groups are judged by their atoms' distances, and leave out bonds to metals.", "A label such as C1 counts that element's sites, in the structure's order.", "The formation energy is relative to antiferromagnetic δ-Mn (lower in r²SCAN+rVV10 than its usual form), graphite, O₂ molecules, N₂ molecules and H₂ molecules.", "Our list of phases has no other structure of this formula, so none was compared.", "Its gap is called direct or indirect in the zone of the magnetic cell, which is twice as large as the crystal's primitive cell and folds its bands.", "Without a U, the gap in r²SCAN+rVV10 of a compound with moments on an open d shell can be several times too narrow.", "r²SCAN+rVV10 can choose the wrong magnetic order, or give one to a crystal that really has none."], "structure": {"cell": {"a": 6.258, "b": 7.392, "c": 8.09, "alpha": 99.92, "beta": 104.8, "gamma": 103.12}, "sites": [["Mn", "1a", 0, 0, 0], ["C", "2i", 0.1485, 0.8062, 0.535], ["C", "2i", 0.2075, 0.634, 0.9068], ["C", "2i", 0.2476, 0.3314, 0.871], ["C", "2i", 0.423, 0.6853, 0.4059], ["C", "2i", 0.453, 0.1246, 0.2914], ["O", "2i", 0.2485, 0.1277, 0.2636], ["N", "2i", 0.1607, 0.771, 0.964], ["N", "2i", 0.2365, 0.1774, 0.8934], ["N", "2i", 0.2684, 0.4946, 0.8317], ["N", "2i", 0.3816, 0.7931, 0.5564], ["H", "2i", 0.0295, 0.6635, 0.5077], ["H", "2i", 0.0955, 0.8698, 0.4245], ["H", "2i", 0.1421, 0.8947, 0.6546], ["H", "2i", 0.3233, 0.5347, 0.3735], ["H", "2i", 0.3945, 0.3044, 0.5627], ["H", "2i", 0.3696, 0.7431, 0.2914], ["H", "2i", 0.5103, 0.0497, 0.1891]], "relaxed_in": "r²SCAN+rVV10", "before_relaxation": {"source": "a measured one from the Crystallography Open Database", "space_group": "P-1", "cell": {"a": 6.424, "b": 7.491, "c": 8.403, "alpha": 103.02, "beta": 106.48, "gamma": 99.39}, "sites": [["Mn", "1a", 0, 0, 0], ["C", "2i", 0.164, 0.8058, 0.5321], ["C", "2i", 0.2225, 0.6371, 0.901], ["C", "2i", 0.2361, 0.3323, 0.875], ["C", "2i", 0.4407, 0.6894, 0.4069], ["C", "2i", 0.4481, 0.1272, 0.2918], ["O", "2i", 0.2466, 0.1281, 0.2615], ["N", "2i", 0.181, 0.7786, 0.953], ["N", "2i", 0.2046, 0.1869, 0.9012], ["N", "2i", 0.2787, 0.487, 0.8312], ["N", "2i", 0.3941, 0.7931, 0.5568], ["H", "2i", 0.0665, 0.6785, 0.4957], ["H", "2i", 0.1167, 0.8692, 0.4427], ["H", "2i", 0.154, 0.8783, 0.6412], ["H", "2i", 0.3517, 0.5585, 0.3669], ["H", "2i", 0.3998, 0.3091, 0.5605], ["H", "2i", 0.4014, 0.7492, 0.3137], ["H", "2i", 0.4906, 0.0645, 0.1988]]}}, "values": {"formation_energy_eV_per_atom": -0.175, "energy_above_hull_meV_per_atom": 222, "cohesive_energy_eV_per_atom": 4.67, "band_gap_eV": 3.33, "gap_is_direct": true, "least_direct_gap_eV": 3.33, "density_g_per_cm3": 1.62, "volume_Å3_per_atom": 9.76, "magnetic_order": "antiferromagnetic", "kind_of_order_is_decided_in_this_method": true, "net_moment_μB_per_formula_unit": 0.0, "covalent_groups_of_non_metals_per_formula_unit": {"C3H7NO": 2, "C2N3": 2}, "dimensions_of_bonding": 1, "is_polar": false, "nearest_neighbours_Å": {"C–H": 1.09, "C–N": 1.17, "C–O": 1.25, "Mn–N": 2.17}, "neighbours": {"Mn": "4 N (2 at 2.17 and 2 at 2.19 Å) and 2 O at 2.19 Å [MnN₄O₂ octahedron]", "C1 and C4": "3 H at 1.09 Å and 1 N at 1.45 Å", "C2 and C3": "2 N at 1.17 to 1.29 Å (173° apart)", "C5": "1 H at 1.10 Å, 1 O at 1.25 Å and 1 N at 1.33 Å (O–C–N 124°)", "O": "1 C at 1.25 Å and 1 Mn at 2.19 Å (C–O–Mn 120°)", "N1 and N2": "1 C at 1.17 Å and 1 Mn at 2.17 to 2.19 Å (C–N–Mn 130 to 164°)", "N3": "2 C at 1.29 Å (125° apart)", "N4": "3 C (1 at 1.33 and 2 at 1.45 Å)", "H1, H2, H3, H4, H5, H6 and H7": "1 C at 1.09 to 1.10 Å"}, "lowest_mixture_of_other_formulas": [{"formula": "C3H6N6", "space_group": "P2_1/c", "share_of_atoms": 0.357, "formation_energy_eV_per_atom": -0.23}, {"formula": "NH3", "space_group": "P2_13", "share_of_atoms": 0.267, "formation_energy_eV_per_atom": -0.365, "structure_is_from": "the Materials Project"}, {"formula": "C", "share_of_atoms": 0.205}, {"formula": "NH4CH2O2N", "space_group": "Ibam", "share_of_atoms": 0.105, "formation_energy_eV_per_atom": -0.731, "structure_is_from": "the Materials Project"}, {"formula": "Mn3O4", "space_group": "I4_1/amd", "share_of_atoms": 0.067, "formation_energy_eV_per_atom": -2.125}], "energy_above_that_mixture_meV_per_atom": 222}, "measured": ["Measured at 123 K: a = 6.424 Å, b = 7.491 Å, c = 8.403 Å, α = 103.02°, β = 106.48° and γ = 99.39° (Batten et al., Journal of the Chemical Society, Dalton Transactions, 1999; COD 7027510). The relaxed volume is 6.8% smaller. In the measured cell, the relaxed fractional coordinates put every atom but H within 0.25 Å of its measured place, and every H within 0.30 Å. A measured place of H is often rough, above all where it was found with X-rays, which hardly see H and put it too near the atom that it is bonded to.", "Measured: volume 10.47 Å³/atom (123 K, diffraction)."], "notes_on_the_results": {"notes": ["DFT reaches this structure both by itself and after a learned potential has taken the relaxation's first steps. No distortion of lower symmetry was looked for, except any that an order of spins or orbitals brings, so the crystal may be unstable against one.", "Its volume ends 7% smaller than in the measured structure from which it began. The calculation leaves out thermal and zero-point expansion.", "The strongest bonds, judged by their lengths, form chains, and the shortest contact between those is H–H at 2.34 Å. Between atoms other than H it is C–N at 3.17 Å."]}, "run_times": {"relaxation_and_ground_state": ["The learned potential PET-OMat, first guess at the structure, which DFT may not use (35 atoms): 36 s on 4 vCPUs (AMD EPYC).", "r²SCAN+rVV10 single point, 14 runs (spin-polarised): from 8 s (35 atoms, 40 k-points, light settings) to 20 s (70 atoms, 20 k-points, light settings) on 16 vCPUs (AMD EPYC), summing to 3.0 min.", "r²SCAN+rVV10 relaxation, 7 runs (spin-polarised): from 23 s (35 atoms, 18 k-points, 12 steps) to 50 s (35 atoms, 36 k-points, 16 steps) on 16 vCPUs (AMD EPYC), summing to 3.8 min.", "r²SCAN+rVV10 single point with band energies, 2 runs (70 atoms, 72 k-points, spin-polarised): 53 s (bands at 15 k-points) and 83 s (bands at 52 k-points) on 16 vCPUs (AMD EPYC).", "Together these used 2.4 vCPU-hours."]}}